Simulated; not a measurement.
{"formula": "HfZrO4", "space_group": "P-4m2", "property": "point defect", "of": {"defect": "Zr vacancy"}, "method": {"name": "r²SCAN supercell at one k-point, searched from several starting structures in PBEsol, corrected for its size, and set against HSE06's band edges", "program": "VASP 6.6.1, with our DFT code for the band edges and the permittivity, and pydefect 0.10.1 for the correction", "known_error": "This sort of defect wasn't checked systematically, but donors' levels deeper than 0.1 eV were 0.4 eV from measured ones on average, and anion vacancies' 0.6 eV; formation energies were 0.5 eV off for Schottky and Frenkel pairs, nearly all in halides, and a like calculation of neutral oxygen vacancies was 0.8 eV off."}, "notes": ["Charges from +4 to −4 were calculated, in a supercell of 60 atoms whose images lie 9.6 Å apart. There, at one mean-value k-point, away from Γ, VASP relaxed 68 defect structures with PBEsol, and then, with r²SCAN, the best at each charge that the defect held. A relaxation stops, often at its first step in the second functional, once it is predicted to gain under 4 meV more in the first or 8 meV in the second, and that gain is counted. One that runs out of steps may have up to 50 meV left. The size correction (after Kumagai and Oba) uses a static permittivity of 17 to 104 by axis.", "The remaining notes are on the crystal's structure and ground state.", "The gap in r²SCAN is typically 20 to 30% too narrow, by our tests."], "caution": "Some of these results are doubtful; see the notes after them.", "values": {"host_band_gap_eV": 5.96, "stable_charges": null, "transition_levels": [{"charges": "+4/+3", "above_valence_band_eV": 1.22, "below_conduction_band_eV": 4.73}, {"charges": "+3/+2", "above_valence_band_eV": null, "below_conduction_band_eV": null}, {"charges": "+2/+1", "above_valence_band_eV": null, "below_conduction_band_eV": null}, {"charges": "+1/-1", "above_valence_band_eV": 1.71, "below_conduction_band_eV": 4.25}, {"charges": "-1/-2", "above_valence_band_eV": null, "below_conduction_band_eV": null}, {"charges": "-2/-4", "above_valence_band_eV": null, "below_conduction_band_eV": null}], "formation_energy_with_fermi_level_at_valence_band_top_eV": {"+4": -0.12, "+3": 1.1, "+2": null, "+1": 4.16, "0": 5.91, "-1": 7.58, "-2": null, "-3": 11.67, "-4": 12.94}, "formation_energy_with_fermi_level_in_mid_gap_eV": 1.03, "growth_for_these_energies": {"favours_the_defect": "most", "chemical_potentials_from_elements_at_0_K_eV": {"Zr": -9.03}, "in_equilibrium_with": ["the phases into which the crystal would decompose, in its place", "O₂ gas at 1000 K and 1 bar", "solid ZrO₂ from the Materials Project"]}, "opposite_growth": {"chemical_potentials_from_elements_at_0_K_eV": {"Zr": -0.4}, "in_equilibrium_with": ["the phases into which the crystal would decompose, in its place", "solid ZrO₂ from the Materials Project", "solid ZrO (structure by analogy)"], "adds_to_formation_energy_eV": 8.63}, "unpaired_electrons": {"+4": 0, "+3": 1, "+2": 0, "+1": 1, "-1": 1, "-2": 0, "-4": 0}}, "structure": {"cell": {"a": 3.589, "c": 5.215}, "sites": [["Hf", "1a", 0, 0, 0], ["Zr", "1c", 0.5, 0.5, 0.5], ["O", "2g", 0, 0.5, 0.1951], ["O", "2g", 0, 0.5, 0.6979]], "relaxed_in": "r²SCAN", "starting_structure": "an ordered model of a disordered alloy, made by putting other elements into a structure from the Materials Project or the Crystallography Open Database and relaxing it with the learned potential PET-OMat"}, "ground_state": {"method": "r²SCAN", "program": "our DFT code", "energy_above_hull_meV_per_atom": 38, "magnetic_order": "none"}, "notes_on_the_results": {"notes": ["Aligned by the mean electrostatic potential, HSE06's valence-band top lies 0.69 eV below r²SCAN's, and its conduction-band bottom 0.43 eV above r²SCAN's, whose gap is 4.84 eV with the supercell's settings. These values leave out spin–orbit coupling, which hardly changes the ground state's gap. Unless it is said below, a deep level stays put while those edges move, so its depth changes by that edge's shift.", "The level (+1/−1) takes more than one electron at once, but there the charge 0 lies 0.04 eV higher, so near that a negative U isn't shown.", "At a charge of −4, its 8 nearest O (at first 2.07 to 2.40 Å away) move about 0.2 Å outwards. At a charge of −1, with one unpaired electron and 86% of the atoms' spin on two O, one O atom nearby moves 1.1 Å, and then has 1 O at 1.34 Å, while 3 other O atoms move 0.5 to 1.0 Å. At a charge of +1, with one unpaired electron and 85% of the atoms' spin on three O, one O atom nearby moves 2.3 Å, into the empty site, and then has 2 O at 1.34 to 1.38 Å. At a charge of +3, with one unpaired electron and 61% of the atoms' spin on two O, one O atom nearby moves 2.3 Å, into the empty site, and then has 2 O at 1.37 to 1.40 Å, and 5 atoms have between them formed 3 O–O bonds of 1.37 to 1.44 Å. At a charge of +4, one O atom nearby moves 2.3 Å, into the empty site, and then has 2 O at 1.33 to 1.37 Å, while one other O atom moves 1.2 Å towards the site, and 5 atoms have between them formed 3 O–O bonds of 1.33 to 1.38 Å.", "These energies put the crystal 38 meV per atom above its competing phases of other formulas, so it is taken as level with them, which narrows the chemical potentials' range or fixes them.", "The following capture's numbers are only for information, and aren't settled, since the energy of one of its two charges isn't. At a charge of −1 the defect can capture an electron from the conduction-band bottom, which frees 3.87 eV. Its luminescence isn't settled, since the defect has no clear centre, which the size correction needs for a change of charge with the atoms held, so these numbers are only for information. The atoms then move, and give 1.24 eV to phonons, so the emission peaks at 2.63 eV. Of that relaxation, 0.32 eV is the correction for the cell's size, mostly for the ions' polarisation beyond it. The motion and its forces are only those within the cell. By the forces that set off that motion, the phonons' mean energy is 88 meV, and so the Huang–Rhys factor is 14. That makes the band 0.78 eV wide at half its height in the cold, and 0.81 eV at 300 K. The two states' parabolas cross 1.4 eV up, which is the classical barrier to capture without light. Any error in HSE06's gap passes into these energies. This capture is at the level (−1/−2), 2.09 eV above the valence-band top and 3.87 eV below the conduction-band bottom. That isn't among the levels above, since the state at a charge of −2 misses being stable by 0.30 eV where it comes nearest. In that state, one O atom nearby moves 1.0 Å, and then has 1 O at 1.46 Å, while 3 other O atoms move 0.5 to 1.0 Å.", "At a charge of +4, +3, 0, −1 and −2 at least one starting structure didn't settle, or rearranged the whole cell, and is left out. At a charge of −2 or above, the vacancy's holes can bond the anions around it in many ways. So further starting structures brought those anions together, or moved one towards the empty site. The most promising new structures, if any, were also relaxed in r²SCAN, and count where it finds them clearly lower. A still lower one isn't ruled out.", "Where this defect's charge is +4, +3, +2, +1, −1 or −2, an atom has left its site, or a carrier lies some way off, so the defect has no clear centre. The size correction's point charge is then put at whichever of several places, among the defect's parts, makes the correction largest. One point charge describes so extended a defect only roughly, so those energies and their levels are less sure.", "The closed shell at a charge of +2 came out unstable beside a stable open one, from whose structure it wasn't started. So a lower form or spin of it may have been missed, and its energy and levels aren't settled. The closed shell at a charge of −2 came out unstable beside a stable open one, from whose structure it wasn't started. So a lower form or spin of it may have been missed, and its energy and levels aren't settled. With the Fermi level at the valence-band top, Hf on Zr's site and a distant vacancy of Hf together may cost less, so there this vacancy may turn into such a pair.", "These numbers aren't settled, and are only for information. The charges that came out stable are +4, +3, +1, −1 and −4. With the Fermi level at the valence-band top, the formation energy came out at 3.12 eV at a charge of +2 and 9.67 eV at −2. Counted from the valence-band top, the runs put the level (+3/+1) at 1.53 eV and the level (−1/−4) at 1.79 eV.", "O₂ is taken as no richer than at 1000 K and 1 bar, and all else is at 0 K. With the Fermi level less than 0.03 eV above the valence-band top, or less than 2.72 eV below the conduction-band bottom, its energy is below zero, so it would form until it had pushed the Fermi level back.", "The size correction reaches 2.2 eV, so the energy at a charge of −3 and −4 is less sure. Its structure at a charge of +2 isn't described here, and may differ by bonds that are broken or made. Only the nearest neighbours are listed, so longer bonds may be left out. HSE06 often makes so wide a gap too narrow, by a few tenths of an eV or, in the widest, by over 2 eV, so levels may lie further from one edge or both than is given, and one just inside the true gap may be missed. The edges' error also passes into the formation energies of charged states, and of those with a shallow or localised carrier."]}, "run_times": {"this_property": ["Our DFT code, r²SCAN single point (6 atoms, 150 k-points): 4 s on 4 vCPUs (AMD EPYC).", "Our DFT code, HSE06 single point with band energies (6 atoms, 72 k-points, bands at 2 k-points): 11 s on 16 vCPUs (AMD EPYC).", "Our DFT code, r²SCAN single point with band energies (6 atoms, 256 k-points, bands at 4 k-points): 5 s on 4 vCPUs (AMD EPYC).", "Our DFT code, r²SCAN DFPT Γ-point phonons, permittivity and Born charges with their ground state (6 atoms, 150 k-points, further k-points of its own for the field's response): 18 s on 4 vCPUs (AMD EPYC).", "pydefect, finite-size charge corrections, 69 runs: 1 to 3 s each on 4 vCPUs, summing to 2.7 min.", "Its runs, timed or not, include those on the perfect crystal, and any on an element, but not those behind its hull of competing phases."]}}